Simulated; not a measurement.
{"title": "HF breaking the last Ge–Ge back bond of (*Ge)GeCl₃, with H₂O as the proton's relay, on Ge(111), with one H on each top Ge atom", "sort": "cleavage of the last back bond", "process": "chemical etching, by neutral molecules or atoms in a vacuum, with no ions, light or solvent", "equation": "(*Ge)GeCl₃ + HF(g) + H₂O(g) → *GeH + GeCl₃F(g) + H₂O(g)", "notation": "A star marks an atom that is bound to the rest of the solid, a dot a dangling bond, and (g) one molecule or atom in the gas.", "surface": "Ge(111), with one H on each top Ge atom. In place of one H, a further Ge atom with Cl, Cl and Cl was bound to the surface.", "molecules": ["HF, hydrogen fluoride", "H₂O, water"], "series": [{"series": "A molecule breaks one of a surface atom's bonds (the etchant: HF; the surface: Ge(111), with one H on each top Ge atom; the site: 1; the bond: to *Ge (a back bond); the atom's end groups: Cl₃; the atom's bonds to the solid: 1; the added atom: Ge)", "what_changes": "the proton's relay", "here": "H₂O"}, {"series": "A molecule breaks one of a surface atom's bonds (the etchant: HF; the proton's relay: H₂O; the surface: Ge(111), with one H on each top Ge atom; the site: 1; the bond: to *Ge (a back bond); the atom's bonds to the solid: 1; the added atom: Ge)", "what_changes": "the atom's end groups", "here": "Cl₃"}], "method": {"slab": "The slab was cut from the bulk crystal, with 3 bilayers and an H-capped back. The lowest bilayer and its H are held. For this record DFT relaxed all but the 27 held atoms of the slab's 75 (Ge₅₅H₁₇Cl₃), in a periodic cell of 12.00 by 12.00 Å at 120° (1.25 nm²) that is 30 Å high. The cell's sides and the held atoms' places were set beforehand, with our DFT code, another plane-wave PAW code.", "dft": "Plane-wave PAW DFT in VASP 6.6.1, with a cutoff of 500 eV, a 2×2 mesh of k-points shifted from Γ by 0.5 and 0.5 of a step, Gaussian smearing of 0.01 eV and a dipole correction. Each gas is one molecule in a box, at the same cutoff. The PAW datasets are VASP's Cl_h, F_GW_new, Ge_GW, Ge_d, H_GW and O_GW_new, whose projectors are applied in real space on slabs. Of an element's two, the one with the d shell as valence is for its atoms in the bonds that the search named, those that leave, those bound to N, O or F before the step, and a gas's. Structures were converged on r²SCAN+rVV10's own forces, to 0.045 eV/Å unless a doubt says otherwise, by our optimiser, in which a learned potential only chooses the next point. Each energy is then a single point from a fresh start, with its total moment held at a whole number. Where a closed shell on a slab had orbitals that polarise easily, or a narrow gap, a start with opposed moments was tried too, and a triplet if that won, if the gap was narrow or, in r²SCAN+rVV10, if one atom had filled and empty levels close together. A molecule with a small gap was tried at other total moments. Other methods began from r²SCAN+rVV10's moments, and on a slab kept an open shell's total. The lowest state is given, and that search can miss a lower one. The values in HSE06-D3(BJ), rev-vdW-DF2 and RPBE are such single points on r²SCAN+rVV10's structures, and not those methods' own minima or saddles. RPBE has no dispersion term, so can put a state that dispersion binds, as it does a large adsorbed molecule, far too high. Short launches in RPBE start each run, seed its spins, and print the charges of r²SCAN+rVV10's orbitals, which they then hold still. Their energies and forces, of which VASP can warn, aren't used. HSE06's exact exchange is on VASP's coarser grid (PRECFOCK = Fast), which by an estimate puts about 1% of such cases off by 0.02 to 0.05 eV, or over 10% of a small value.", "search": "Paths were searched with the potential PET-MAD (PET-MAD-S 1.6, learned from r²SCAN without spin), with D3(BJ) added. From 1 choice of reacting atoms it relaxed 179 poses with the bonds half made, tried to climb from 26 of them to saddles, and drove the bonds from 16 other starts, and found 26 paths, repeats included. 3 of the lowest paths were then tried in DFT. The record gives one that runs downhill from the gas if there is one, and otherwise the lowest, preferring those without side reactions. Each saddle has a negative curvature in DFT, and was followed down on both sides. A lower path, or another reaction altogether, may exist. Any barrier between the gas and the path's start wasn't searched for in DFT. Beside those counts, a second search from 40 new starts, with another learned potential, offered DFT two further paths. The path that is given came from it. The lowest product was also sought by a second search, from new starts.", "clusters": "A value “on a cluster” is the slab's in HSE06-D3(BJ), plus the named method's less HSE06-D3(BJ)'s on H12Cl3FGe5O, which is cut from each structure around the reacting atoms, with H on its 9 cut bonds. A gas is its own cluster. Those runs are PySCF's, all-electron and scalar-relativistic (X2C), with density fitting and no counterpoise correction. The functionals are in x2c-TZVPPall with added diffuse functions, and the VV10 and rVV10 terms are evaluated on densities that were converged without them. Whatever the cluster leaves out, such as most of a molecule's binding by dispersion, stays the hybrid's. As a test of the cut, the change from r²SCAN+rVV10 to HSE06-D3(BJ) in the barrier differs by 0.02 eV between cluster and slab, or 1% of that value. In six steps of deposition, ωB97M-V's values on a cluster lay a mean 0.07 eV (6%) from its values on the whole slab in our DFT code, mostly binding more, and 0.19 eV (25%) for one adsorption.", "zero_point_terms": "They are harmonic, from the vibrations of 13 atoms at and around the reacting bonds, with all the others held. DFT's are from central differences of 0.03 Å, which soften the turning of an X–H, so that a free H₂'s or HF's reads up to about 200i cm⁻¹. "}, "known_errors": ["Where 17 saddles from the same search were set against experiments, mostly for small molecules on silicon and metals, r²SCAN+rVV10's energy from the gas was off by 0.38 eV on average (70% of their mean size), and too low in 16. Against seven measured activation energies of eliminations from silanes, halodisilanes and germanes in the gas, r²SCAN+rVV10 with zero-point terms was off by 0.18 eV on average (8%), and missed our mark on the changes between like reactions (0.28 eV off, or about 100% of their mean size). On those molecules ωB97M-V (7%) and CCSD(T) (5%) met our marks. The highest step of one atom's removal didn't predict the measured activation energies of eight whole etches of Si and SiO₂, and missed our mark. Three of those, all by halogens or their atoms, had a stage for which no path to a stable product was found, and the other five were off by 0.8 eV on average (about 80%). These checks, and any counts of repeated searches, are from calculations in our DFT code, another code. The quickest 26 of 28 steps that were searched afresh in both codes had the same sort of outcome, though in one a search found only a part of the path. Their r²SCAN+rVV10 barriers and other energies differed by a mean 0.018 eV (under 2%), and by at most 0.05 eV but for two reaction energies (0.13 and 0.28 eV), whose searches probably found different products. The other 2 weren't compared.", "In a random 44 steps with a whole barrier, a harder search from another seed moved that by a mean 0.04 eV (3%), and lowered no highest saddle by over 0.05 eV, but in two it found only a barrier 0.3 or 0.5 eV (5 or 48%) higher. Of eight with a partial or stray path, it lowered one by 1.05 eV (75% of those barriers' mean). Of 11 with no barrier, it gave a saddle in one. ", "Energies are electronic ones, extrapolated to no smearing, with no zero-point, thermal or entropy terms and no spin–orbit coupling. They hold for this slab and coverage, and the slab's size wasn't varied for this case."], "reacting_bonds": {"mechanism_searched": "The reacting Ge atom gains F, and the Ge atom from which it parts gains H. The proton goes by way of H₂O, which takes it and gives up one of its own.", "site_and_mechanism": "by a relay", "bonds_to_form": ["Ge72–F76", "O78–H77", "Ge46–H79"], "bonds_to_break": ["F76–H77", "O78–H79", "Ge72–Ge46"]}, "outcome": "One saddle was found on the path.", "values": [{"quantity": "barrier", "definition": "The energy of the saddle less that of the adsorbed complex. The path itself starts 0.05 eV above the latter, and no barrier between those two was calculated.", "eV": {"r²SCAN+rVV10": 2.41, "HSE06-D3(BJ)": 2.71, "rev-vdW-DF2": 2.35, "RPBE": 2.55, "ωB97M-V on a cluster": 2.73}, "agreement": "The slab's 3 methods with dispersion span 0.36 eV, or 15% of r²SCAN+rVV10's value.", "zero_point_term_to_add_eV": {"r²SCAN+rVV10": -0.14}}, {"quantity": "saddle's energy from the gas", "definition": "The energy of the saddle less that of the reactants apart. It's negative where the saddle lies below the gas's level.", "eV": {"r²SCAN+rVV10": 1.5, "HSE06-D3(BJ)": 1.93, "rev-vdW-DF2": 1.5, "RPBE": 2.27, "ωB97M-V on a cluster": 2.0}, "agreement": "The slab's 3 methods with dispersion agree on the sign, and span 0.43 eV, or 29% of r²SCAN+rVV10's value. RPBE, without dispersion, has the same sign as r²SCAN+rVV10.", "zero_point_term_to_add_eV": {"r²SCAN+rVV10": 0.01}}, {"quantity": "reverse barrier", "definition": "The energy of the saddle less that of the path's end.", "eV": {"r²SCAN+rVV10": 1.51, "HSE06-D3(BJ)": 1.69, "rev-vdW-DF2": 1.34, "RPBE": 2.04, "ωB97M-V on a cluster": 1.95}, "agreement": "The slab's 3 methods with dispersion span 0.35 eV, or 23% of r²SCAN+rVV10's value.", "zero_point_term_to_add_eV": {"r²SCAN+rVV10": -0.04}}, {"quantity": "adsorption energy", "definition": "The energy of the adsorbed complex less that of the reactants apart. It's negative where the gas binds, before it reacts. Only places near the reacting sites were searched.", "eV": {"r²SCAN+rVV10": -0.91, "HSE06-D3(BJ)": -0.78, "rev-vdW-DF2": -0.85, "RPBE": -0.27, "ωB97M-V on a cluster": -0.72}, "agreement": "The slab's 3 methods with dispersion agree on the sign, and span 0.13 eV, or 14% of r²SCAN+rVV10's value. RPBE, without dispersion, has the same sign as r²SCAN+rVV10.", "zero_point_term_to_add_eV": {"r²SCAN+rVV10": 0.16}}, {"quantity": "reaction energy", "definition": "The energy of the products apart less that of the reactants apart. It's negative where the step releases energy. The surface after was relaxed from this path's end, and may not be in its lowest form.", "eV": {"r²SCAN+rVV10": 0.48, "HSE06-D3(BJ)": 0.82, "rev-vdW-DF2": 0.62, "RPBE": -0.01, "ωB97M-V on a cluster": 0.62}, "agreement": "The slab's 3 methods with dispersion agree on the sign, and span 0.34 eV, or 71% of r²SCAN+rVV10's value.", "zero_point_term_to_add_eV": {"r²SCAN+rVV10": 0.0}}, {"quantity": "reaction energy before anything leaves", "definition": "The energy of the path's end less that of the reactants apart.", "eV": {"r²SCAN+rVV10": -0.02, "HSE06-D3(BJ)": 0.24, "rev-vdW-DF2": 0.16, "RPBE": 0.23, "ωB97M-V on a cluster": 0.05}, "agreement": "The slab's 3 methods with dispersion lie on both sides of zero, and span 0.26 eV.", "zero_point_term_to_add_eV": {"r²SCAN+rVV10": 0.05}}, {"quantity": "desorption energy of what leaves", "definition": "The energy of the products apart less that of the path's end. It includes the surface's relaxation afterwards, and no barrier to it was searched for.", "eV": {"r²SCAN+rVV10": 0.5, "HSE06-D3(BJ)": 0.58, "rev-vdW-DF2": 0.46, "RPBE": -0.24, "ωB97M-V on a cluster": 0.56}, "agreement": "The slab's 3 methods with dispersion agree on the sign, and span 0.12 eV, or 24% of r²SCAN+rVV10's value. RPBE, without dispersion, has the opposite sign to r²SCAN+rVV10.", "zero_point_term_to_add_eV": {"r²SCAN+rVV10": -0.05}}], "rate_constants": {"about": "log₁₀ of rates in s⁻¹ over one saddle at one site, by harmonic transition-state theory. Each takes its method's energies, and r²SCAN+rVV10's quantum vibrations of the atoms that the zero-point terms cover, with those under 50 cm⁻¹ raised to that. The spread is that of the methods with dispersion. It isn't the whole error, since tunnelling, other paths, anharmonic motion and the other atoms' entropy are left out. None is given where a barrier is too low for the theory, or from a molecule that the method binds by under 3kT. They haven't been checked against measurements, and aren't rates of growth or etching.", "tables": [{"of": "From the adsorbed complex over the saddle. The molecule can desorb instead, so this doesn't rank gases by how readily they react.", "rates": [{"celsius": 25, "log10_per_second": {"r²SCAN+rVV10": -26.7, "HSE06-D3(BJ)": -31.8, "rev-vdW-DF2": -25.8, "RPBE": -29.1, "ωB97M-V on a cluster": -32.1}, "spread_in_decades": 6.3}, {"celsius": 250, "log10_per_second": {"r²SCAN+rVV10": -10.3, "HSE06-D3(BJ)": -13.2, "rev-vdW-DF2": -9.8, "RPBE": null, "ωB97M-V on a cluster": -13.4}, "spread_in_decades": 3.6}, {"celsius": 600, "log10_per_second": {"r²SCAN+rVV10": -1.5, "HSE06-D3(BJ)": -3.2, "rev-vdW-DF2": -1.2, "RPBE": null, "ωB97M-V on a cluster": -3.4}, "spread_in_decades": 2.2}]}, {"of": "Backwards from the path's end over the saddle. The molecule can desorb instead, so this doesn't rank gases by how readily they react.", "rates": [{"celsius": 25, "log10_per_second": {"r²SCAN+rVV10": -13.8, "HSE06-D3(BJ)": -16.8, "rev-vdW-DF2": -10.9, "RPBE": null, "ωB97M-V on a cluster": -21.2}, "spread_in_decades": 10.3}, {"celsius": 250, "log10_per_second": {"r²SCAN+rVV10": -3.3, "HSE06-D3(BJ)": -5.0, "rev-vdW-DF2": -1.6, "RPBE": null, "ωB97M-V on a cluster": -7.5}, "spread_in_decades": 5.9}, {"celsius": 600, "log10_per_second": {"r²SCAN+rVV10": 2.2, "HSE06-D3(BJ)": 1.2, "rev-vdW-DF2": 3.2, "RPBE": null, "ωB97M-V on a cluster": -0.3}, "spread_in_decades": 3.5}]}]}, "notes": ["A separate search over sites and conformers found no product of this equation alone that lies more than 0.05 eV below this path's."], "states": {"about": "All of these are r²SCAN+rVV10's, unless a key names another method. An atom's number is its place in the cell, and a bonded neighbour is any atom within about 1.3 times the sum of the covalent radii, which at a saddle can be a mere contact. Energies count from the surface before the step, with any arriving gas far away. An imaginary wavenumber is from DFT's curvature along a direction that the optimiser's model gave, so its size is roughly a lower limit. Stiff vibrations are the harmonic ones above 1300 cm⁻¹, of the atoms around the reacting bonds alone. A slab's gap and edges are those of the whole thin slab at its k-points, surface states and underside included, so they aren't the material's own. Those points omit Γ, so they can overstate even the slab's gap, and serve only to compare states. Where a molecule has no bound empty level, its LUMO is a state of its box. The dipole is the whole cell's, and is positive where its positive end is on top. Bader's charges are left out where their basins were doubtful, and on a slab with covalent bonds between like atoms, where their signs can mislead. Hirshfeld's are on another scale, and are usually several times smaller. ", "in_order": [{"state": "the surface before the step", "is": "a minimum", "lengths_Å": {"Ge72–Ge46": 2.44}, "bonded_neighbours_Å": {"Ge46": "Ge72 2.44, Ge39 2.44, Ge40 2.44, Ge37 2.44", "Ge72": "Cl74 2.16, Cl73 2.16, Cl75 2.16, Ge46 2.44"}, "hirshfeld_charges_e": {"Ge46": 0.01, "Ge72": 0.29}, "gap_eV": {"r²SCAN+rVV10": 1.49, "HSE06-D3(BJ)": 1.82}, "band_edges_from_the_vacuum_eV": {"r²SCAN+rVV10": {"highest_filled": -5.34, "lowest_empty": -3.85}, "HSE06-D3(BJ)": {"highest_filled": -5.52, "lowest_empty": -3.7}}, "dipole_e_Å": -0.45}, {"state": "the first arriving gas", "is": "a molecule of HF", "lengths_Å": {"F76–H77": 0.92}, "stiff_vibrations_per_cm": [4055], "bonded_neighbours_Å": {"F76": "H77 0.92", "H77": "F76 0.92"}, "hirshfeld_charges_e": {"F76": -0.22, "H77": 0.22}, "homo_lumo_gap_eV": {"r²SCAN+rVV10": 9.72, "HSE06-D3(BJ)": 10.73}}, {"state": "the second arriving gas", "is": "a molecule of H₂O", "lengths_Å": {"O78–H79": 0.96}, "stiff_vibrations_per_cm": [1629, 3778, 3882], "bonded_neighbours_Å": {"O78": "H79 0.96, H80 0.96", "H79": "O78 0.96"}, "hirshfeld_charges_e": {"O78": -0.31, "H79": 0.15}, "homo_lumo_gap_eV": {"r²SCAN+rVV10": 7.19, "HSE06-D3(BJ)": 7.95}}, {"state": "the adsorbed complex", "is": "a minimum off the path, the lowest that was found with the gas whole, which may lie at another site", "energy_eV": -0.91, "lengths_Å": {"O78–H77": 1.5, "F76–H77": 0.98, "O78–H79": 0.97, "H79–Cl74": 2.38, "H80–Cl75": 2.42}, "stiff_vibrations_per_cm": [1646, 2918, 3675, 3725], "bonded_neighbours_Å": {"Cl74": "Ge72 2.19", "Cl75": "Ge72 2.19", "F76": "H77 0.98", "H77": "F76 0.98", "O78": "H80 0.97, H79 0.97", "H79": "O78 0.97", "H80": "O78 0.97"}, "hirshfeld_charges_e": {"Cl74": -0.1, "Cl75": -0.1, "F76": -0.21, "H77": 0.12, "O78": -0.21, "H79": 0.13, "H80": 0.14}, "gap_eV": {"r²SCAN+rVV10": 1.49, "HSE06-D3(BJ)": 1.82}, "dipole_e_Å": -0.24}, {"state": "the path's start", "is": "a minimum", "energy_eV": -0.86, "lengths_Å": {"Ge72–F76": 4.77, "O78–H77": 1.54, "Ge46–H79": 5.1, "F76–H77": 0.97, "O78–H79": 0.97, "Ge72–Ge46": 2.45}}, {"state": "the saddle", "is": "a saddle", "energy_eV": 1.5, "lengths_Å": {"Ge72–F76": 1.8, "O78–H77": 0.98, "Ge46–H79": 1.85, "F76–H77": 2.02, "O78–H79": 1.29, "Ge72–Ge46": 3.06}, "angles_deg": {"H77–F76–Ge72": 97, "Ge46–Ge72–F76": 75, "F76–H77–O78": 122, "H79–O78–H77": 100, "O78–H79–Ge46": 162, "Ge72–Ge46–H79": 53}, "imaginary_wavenumber_per_cm": 976, "stiff_vibrations_per_cm": [1581, 3228, 3603], "bonded_neighbours_Å": {"Ge46": "H79 1.85, Ge40 2.47, Ge37 2.47, Ge39 2.48", "Ge72": "F76 1.80, Cl73 2.15, Cl74 2.15, Cl75 2.21", "F76": "Ge72 1.80", "H77": "O78 0.98", "O78": "H77 0.98, H80 0.99", "H79": "Ge46 1.85"}, "hirshfeld_charges_e": {"Ge46": -0.01, "Ge72": 0.41, "F76": -0.22, "H77": 0.17, "O78": -0.14, "H79": 0.04}, "gap_eV": {"r²SCAN+rVV10": 0.77, "HSE06-D3(BJ)": 1.18}, "dipole_e_Å": -0.34}, {"state": "the path's end", "is": "a minimum", "energy_eV": -0.02, "lengths_Å": {"Ge72–F76": 1.73, "O78–H77": 0.96, "Ge46–H79": 1.53, "F76–H77": 2.17, "O78–H79": 2.72, "Ge72–Ge46": 4.62}, "stiff_vibrations_per_cm": [1616, 2115, 3734, 3830], "bonded_neighbours_Å": {"Ge46": "H79 1.53, Ge39 2.43, Ge40 2.43, Ge37 2.44", "Ge72": "F76 1.73, Cl74 2.10, Cl75 2.10, Cl73 2.11", "F76": "Ge72 1.73", "H77": "O78 0.96", "O78": "H80 0.96, H77 0.96", "H79": "Ge46 1.53"}, "hirshfeld_charges_e": {"Ge46": 0.04, "Ge72": 0.5, "F76": -0.18, "H77": 0.12, "O78": -0.3, "H79": -0.07}, "gap_eV": {"r²SCAN+rVV10": 1.48, "HSE06-D3(BJ)": 1.82}, "dipole_e_Å": -0.1}, {"state": "the surface after the step", "is": "a minimum", "lengths_Å": {"Ge46–H79": 1.54}, "stiff_vibrations_per_cm": [2038], "bonded_neighbours_Å": {"Ge46": "H79 1.54, Ge39 2.44, Ge40 2.44, Ge37 2.44", "H79": "Ge46 1.54"}, "hirshfeld_charges_e": {"Ge46": 0.05, "H79": -0.06}, "gap_eV": {"r²SCAN+rVV10": 1.49, "HSE06-D3(BJ)": 1.82}, "band_edges_from_the_vacuum_eV": {"r²SCAN+rVV10": {"highest_filled": -4.69, "lowest_empty": -3.2}, "HSE06-D3(BJ)": {"highest_filled": -4.86, "lowest_empty": -3.04}}, "dipole_e_Å": 0.0}, {"state": "the first leaving gas", "is": "a molecule of GeCl₃F", "lengths_Å": {"Ge72–F76": 1.71}, "bonded_neighbours_Å": {"Ge72": "F76 1.71, Cl73 2.10, Cl74 2.10, Cl75 2.10", "F76": "Ge72 1.71"}, "hirshfeld_charges_e": {"Ge72": 0.49, "F76": -0.22}, "homo_lumo_gap_eV": {"r²SCAN+rVV10": 5.6, "HSE06-D3(BJ)": 6.67}}, {"state": "the second leaving gas", "is": "a molecule of H₂O", "lengths_Å": {"O78–H77": 0.96}, "stiff_vibrations_per_cm": [1637, 3783, 3886], "bonded_neighbours_Å": {"H77": "O78 0.96", "O78": "H77 0.96, H80 0.96"}, "hirshfeld_charges_e": {"H77": 0.15, "O78": -0.31}, "homo_lumo_gap_eV": {"r²SCAN+rVV10": 7.19, "HSE06-D3(BJ)": 7.96}}]}, "structures": {"about": "Positions in Å of the reacting groups and the atoms that hold them, with the vacuum along +z. The minima and saddles are r²SCAN+rVV10's. The slab is periodic in its plane, so two bonded atoms may be printed a cell apart.", "the path's start": "Ge37 1.97 8.10 14.06; Ge39 4.00 4.56 14.12; Ge40 6.05 8.10 14.07; Ge46 4.01 6.93 14.74; Ge72 4.00 6.99 17.19; Cl73 2.36 5.90 18.11; Cl74 5.77 6.07 18.10; Cl75 3.93 8.96 18.09; F76 3.99 2.23 17.06; H77 4.09 2.66 17.92; O78 4.29 3.37 19.28; H79 4.47 4.30 19.09; H80 5.08 3.04 19.73", "the saddle": "Ge37 2.00 8.07 14.17; Ge39 3.98 4.67 14.06; Ge40 5.97 8.10 14.15; Ge46 4.00 6.93 15.07; Ge72 2.95 7.52 17.88; Cl73 1.07 8.53 18.15; Cl74 3.66 6.91 19.82; Cl75 4.28 9.25 17.55; F76 2.26 5.91 17.45; H77 3.95 4.84 17.76; O78 4.83 5.16 17.47; H79 4.47 6.08 16.64; H80 5.27 4.43 16.98", "the path's end": "Ge37 2.00 8.07 14.08; Ge39 4.00 4.62 14.04; Ge40 6.00 8.08 14.05; Ge46 4.02 6.92 14.83; Ge72 2.26 7.78 19.02; Cl73 0.53 8.98 18.91; Cl74 2.50 6.92 20.92; Cl75 3.96 8.88 18.43; F76 2.00 6.50 17.90; H77 3.56 5.00 17.92; O78 4.39 5.08 18.40; H79 4.08 6.87 16.36; H80 5.02 4.56 17.88"}, "run_times": ["relaxations with the learned potential PET-MAD and D3(BJ) (75 atoms): 49 s on 8 vCPUs (AMD EPYC).", "search for the step's paths with the learned potential PET-MAD and D3(BJ) (80 atoms): 3,093 s on 16 vCPUs (AMD EPYC).", "starts for a second search with the learned potential PET-MAD and D3(BJ) (80 atoms): 305 s on 8 vCPUs (AMD EPYC).", "searches for saddles and their ends with a learned potential, and not DFT (80 atoms): 349 s on one shared H100.", "single points on a second search's paths with the learned potential PET-MAD and D3(BJ) (80 atoms): 119 s on 4 vCPUs (Intel Xeon).", "search for the lowest product with the learned potential PET-MAD and D3(BJ), 2 runs (77 to 80 atoms): 59 to 95 s each on 16 vCPUs (AMD EPYC, Intel Xeon).", "first guesses at the step's saddles with the learned potential PET-MAD and D3(BJ) (77 atoms): 219 s on 16 vCPUs (AMD EPYC).", "relaxations with a learned potential, and not DFT (72 atoms): 16 s on one shared H100.", "checks of the proposed structures with the learned potential PET-MAD and D3(BJ) (77 atoms): 25 s on 8 vCPUs (AMD EPYC).", "single points of a molecule or a capped cluster in HSE06-D3(BJ), ωB97M-V, r²SCAN+rVV10, in a triple-zeta basis, in PySCF, 4 runs (17 to 22 atoms): 176 to 313 s each on 16 vCPUs (AMD EPYC, Intel Xeon).", "single points of a molecule or a capped cluster in HSE06-D3(BJ), ωB97M-V, r²SCAN+rVV10, in a triple-zeta basis, in PySCF, 5 runs (2 to 14 atoms): 10 to 78 s each on 8 vCPUs (AMD EPYC)."]}